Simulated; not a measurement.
{"formula": "Sn2VBr6", "space_group": "P2_1/c", "property": "Mössbauer parameters", "of": {"nucleus": "119Sn"}, "method": {"name": "r²SCAN+rVV10", "program": "dft", "known_error": "In our tests its isomer shifts missed 27 measured ones by 0.12 mm/s on average, and its splittings were typically a quarter off, and too large for tin(II)."}, "notes": ["The parameters are for atoms at rest. Velocities are for the γ ray of 23.87 keV. They are calculated without the U, on the structure and in the magnetic order that r²SCAN+U+rVV10 gave. The splitting has the sign of eQVzz, for the excited level's tabulated quadrupole moment Q of −132 mb (Stone, IAEA, INDC(NDS)-0833, 2021).", "The hyperfine field rests on the calculated magnetic order, leaves out its orbital and dipolar parts, and isn't given as a value. At Sb in Pd₂MnSb it was 15% too large (Phys. Rev. C 13, OSTI 7362589).", "The isomer shift is against CaSnO₃ or SnO₂, from the density at the nucleus by a straight line that is fitted to the measured shifts of 27 sites. How well it ranks similar crystals hasn't been tested.", "Spin–orbit coupling is left out, which can move the gradients at and beside Sn. In our tests it moved some heavy elements' by next to nothing, and Bi's in Bi₂Se₃ by over half.", "The gradients are those of the magnetic state, whose order, uneven filling of the orbitals or slight distortion can give a site a gradient or an asymmetry that the structure's symmetry forbids.", "The remaining notes are on the crystal's structure and ground state.", "In our tests on five chlorides and bromides, the gap in r²SCAN with a U was up to 1.5 eV too narrow.", "r²SCAN+U+rVV10 can choose the wrong magnetic order, or give one to a crystal that really has none."], "caution": "The crystal's structure or ground state is in some doubt; see the notes after the results.", "values": {"sites": {"Sn": {"isomer_shift_mm_per_s": 3.88, "quadrupole_splitting_mm_per_s": 0.77, "Vzz_1e21_V_per_m2": -8.75, "asymmetry": 0.63, "Vzz_axis": "at 40° to its shortest bond (to Br)", "contact_hyperfine_field_T": null}}}, "structure": {"cell": {"a": 6.884, "b": 7.871, "c": 11.989, "beta": 123.94}, "sites": [["Sn", "4e", 0.3313, 0.147, 0.798], ["V", "2a", 0, 0, 0], ["Br", "4e", 0.1507, 0.0247, 0.255], ["Br", "4e", 0.2293, 0.7075, 0.0583], ["Br", "4e", 0.3642, 0.1758, 0.0434]], "relaxed_in": "r²SCAN+U+rVV10 (U = 1 eV on V)", "starting_structure": "a calculated one from the Alexandria database"}, "ground_state": {"method": "r²SCAN+U+rVV10", "program": "dft", "energy_above_hull_meV_per_atom": 9, "magnetic_order": "ferromagnetic", "kind_of_order_is_decided_in_this_method": false}, "notes_on_the_results": {"notes": ["At Sn the calculation gives a contact hyperfine field of −4.0 T, counted as positive along the crystal's net spin moment.", "By Löwdin's projections, Sn's valence shell holds 1.92 s and 1.49 p electrons, of which the p orbital along the axis of Vzz holds 0.56 electrons, and the two across it 0.47 each on average. These counts move charge from anions to cations, so they compare only between sites with like neighbours, and to about 0.03 electron. In our tests an imbalance of under 0.2 electron followed the gradient poorly. In a few test crystals an s electron was worth about +3.6 mm/s of shift, and a p electron −0.4.", "The remaining notes are on the crystal's structure and ground state.", "The magnetic order is undecided, since the lowest states are too close to rank with confidence.", "The gap depends on the order: in r²SCAN+U+rVV10 and on the same k-points, another state, with opposed spins and no net moment, has a gap that is 0.05 eV wider."]}, "run_times": {"this_property": ["r²SCAN+rVV10 single point, 2 runs (18 atoms, spin-polarised): 6 s (24 k-points) and 26 s (72 k-points) on 16 vCPUs.", "r²SCAN+rVV10 single point with electric field gradients (18 atoms, 72 k-points, spin-polarised): 33 s on 16 vCPUs (Intel Xeon).", "r²SCAN+rVV10 single point (18 atoms, 72 k-points, spin-polarised): 56 s on 16 vCPUs (Intel Xeon).", "Together these used 32 vCPU-minutes."]}}